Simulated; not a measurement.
{"formula": "Sr2CaWN4", "space_group": "Pmn2_1", "property": "refractive index and optical absorption", "method": {"name": "r²SCAN by independent particles, moved to HSE06's gap, without excitons, local fields, phonons or spin–orbit coupling", "program": "dft", "known_error": "In our tests on 54 crystals with direct gaps over 1.2 eV, it missed the refractive index measured below the gap by 3% on average, while Abbe numbers were about a quarter too high, and absorption near the edge was often only half the measured."}, "notes": ["If p, d or f levels of W form a band edge, spin–orbit coupling mixes them, which can brighten a weak or forbidden transition, though not one that parity forbids, and can shrink the spread between polarisations.", "The onsets share the error of HSE06's gap. In our tests on 150 semiconductors to which it gave 1 to 4 eV, HSE06 missed the measured gap by 0.3 eV on average, and was up to about 1 eV too narrow in ionic ones.", "Coordinates of k are in the reciprocal axes of the conventional cell.", "The remaining notes are on the crystal's structure and ground state.", "The gap in r²SCAN is typically 20 to 30% too narrow, by our tests."], "values": {"refractive_index_at_long_wavelengths": 2.2, "electronic_permittivity": 4.84, "refractive_index_at_589_nm": 2.3, "refractive_index_at_589_nm_by_polarisation": {"along a": 2.31, "along b": 2.3, "along c": 2.28}, "birefringence_at_long_wavelengths": 0.026, "birefringence_at_589_nm": 0.035, "abbe_number": 17, "onset_of_direct_absorption_at_1_per_μm_eV": 3.53, "onset_above_band_gap_eV": 0.41, "onset_of_direct_absorption_at_10_per_μm_eV": 3.99, "direct_absorption_at_589_nm_per_μm": 0, "efficiency_of_an_ideal_solar_cell_0.5_μm_thick_by_direct_absorption_percent": 1.1}, "structure": {"cell": {"a": 7.669, "b": 6.862, "c": 5.637}, "sites": [["Sr", "4b", 0.2443, 0.1762, 0], ["Ca", "2a", 0, 0.3563, 0.4923], ["W", "2a", 0, 0.6703, 0.9682], ["N", "2a", 0, 0.4103, 0.0739], ["N", "2a", 0, 0.6605, 0.6416], ["N", "4b", 0.2099, 0.8042, 0.044]], "relaxed_in": "r²SCAN", "starting_structure": "a calculated one from the Alexandria database"}, "ground_state": {"method": "r²SCAN", "program": "dft", "energy_above_hull_meV_per_atom": 55, "magnetic_order": "none"}, "notes_on_the_results": {"notes": ["Every transition is moved up by 0.70 eV, which makes the least direct gap 3.28 eV, as in HSE06. The band gap in HSE06 is 3.12 eV, and without phonons nothing is absorbed between the two.", "The transition across r²SCAN's least direct gap, at the zone-boundary point k = (0, 0.5, 0), is forbidden or nearly so: its Kane energy 2|p|²/m is under 0.01 eV. The first transition at that point whose mean Kane energy is 1 eV or more lies 1.09 eV higher.", "Some polarisation reaches 1 per μm at 3.48 eV, and at 3.66 eV all of them do, a spread of 0.18 eV. By axis, it is first reached at 3.48 eV along a, 3.66 eV along b and 3.57 eV along c.", "Up to 10 eV, the mean ε₂, smoothed, has peaks of 8.3 at 5.4 eV, 5.9 at 6.6 eV and 5.6 at 7.7 eV.", "Sunlight (AM1.5G) offers 1.3 mA/cm² above the band gap of 3.12 eV, of which a film 500 nm thick on a mirror, with no reflection at its front, absorbs 0.4 by direct transitions. With only the radiative loss of a perfect absorber with that gap, a film's efficiency would be 1.1%."]}, "run_times": {"this_property": ["HSE06 single point with band energies (16 atoms, 36 k-points, bands at 7 k-points): 34 s on 16 vCPUs (AMD EPYC).", "r²SCAN single point with independent-particle optics, 2 runs (16 atoms, 72 k-points): 60 s (1 k-point for the optics, 69 empty bands) and 6.4 min (99 empty bands) on 4 vCPUs (AMD EPYC).", "Together these used 39 vCPU-minutes."]}}